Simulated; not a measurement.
{"title": "On LaF₃(0001), AlCl(CH₃)₂ hands one CH₃ to one La atom that has 2 already, and leaves with one of the surface's halogen atoms", "sort": "barrier of a ligand exchange", "process": "A model of a step in thermal atomic layer etching. Materials and reagents are varied systematically, so this pair needn't be a known or workable etch.", "equation": "F* + AlCl(CH₃)₂ → CH₃* + AlFCl(CH₃)", "notation": "A star marks what is bound to the surface. Each gas is the one written molecule, though some would condense or form dimers, as those of Al and Ga do strongly.", "surface": "LaF₃(0001). The reacting atom is one of the top La atoms, chosen for its low coordination. Before any exchange it has 9 F as neighbours, of which no F is terminal. Only paths that hand the ligand to that atom were searched. It already carries 2 CH₃ in place of as many of the surface's F, in the lowest form that a search with the potential and DFT's relaxations found.", "series": [{"series": "On fluorides and fluorinated surfaces, AlCl(CH₃)₂ hands one CH₃ to a metal atom that has 2 already, and leaves with one of the surface's halogen atoms", "what_changes": "the surface", "here": "LaF₃(0001)"}, {"series": "On LaF₃(0001), AlCl(CH₃)₂ hands one CH₃ after another to one La atom", "what_changes": "the number that the atom has already", "here": 2}], "method": {"slab": "The slab was cut from the crystal, at r²SCAN+rVV10's lattice, as a stoichiometric and nonpolar one whose ending the learned potential PET-MAD chose. Both its sides were relaxed in r²SCAN+rVV10 before its lowest atoms were held. For this record DFT relaxed all but the 24 held atoms of the slab's 114 (La₂₇C₂H₆F₇₉), in a periodic cell of 12.39 by 12.39 Å at 60° (1.33 nm²) that is 27.5 Å high.", "dft": "Plane-wave PAW DFT, with a cutoff of 570 eV (around which the plane waves fade out), the Γ point alone, Gaussian smearing of 0.02 eV and a dipole correction. Each gas is one molecule in a box, at the same cutoff. Structures were converged on r²SCAN+rVV10's own forces, to 0.03 eV/Å unless a doubt says otherwise, by our optimiser, in which a learned potential only chooses the next point. Each energy is then a single point with a search for lower electronic states, magnetic ones included. The values in HSE06-D3(BJ), rev-vdW-DF2, RPBE and ωB97M-V are such single points on r²SCAN+rVV10's structures, and not those methods' own minima or saddles. RPBE has no dispersion term, so can put a state that dispersion binds, as it does a large adsorbed molecule, far too high.", "search": "Paths were searched with the potential PET-MAD (PET-MAD-S 1.6, learned from r²SCAN without spin), with D3(BJ) added. From 32 choices of reacting atoms it relaxed 197 poses with the bonds half made, tried to climb from 37 of them to saddles, and drove the bonds from 20 other starts, and found 27 paths, repeats included. The choices were of these sorts: Al goes to a bridging F that isn't bonded to that La atom; Al goes to a bridging F of the same La atom. 3 of the lowest paths were then tried in DFT. The record gives one that runs downhill from the gas if there is one, and otherwise the lowest, preferring those without side reactions. Each saddle has a negative curvature in DFT, and was followed down on both sides. A lower path, or another reaction altogether, may exist. Any barrier between the gas and the path's start wasn't searched for in DFT. Where a path's products lie above its saddle, it was ranked mostly by their energy in the potential. The potential also searched for deeper bound states, from about 30 starts in which the ligand had already passed. By the potential, none was deep enough for its rise to the products to exceed the path's largest.", "zero_point_terms": "They are harmonic, from the vibrations of 14 atoms at and around the reacting bonds, with all the others held.", "warnings": "The optimiser's points go through the program's interface for dynamics, which can warn of a trajectory's energy whenever the search jumps to an unrelated structure. A real change of electronic state at a given structure shows against its single point, and is then listed as a doubt."}, "known_errors": ["This sort missed our check against the temperatures at which chlorosilanes begin to exchange Cl for F on fluoride powders, which tests only an order. Over 14 cases, the path's highest point over the free reagent in r²SCAN+rVV10 put 16 of 22 like pairs (73%) in the measured order, where the mark was 75% and chance gives 50%. No other reagent or sort of surface was tested. Si(CH₃)₄, which doesn't react, lay above SiCl₄ on 5 of the 5 fluorides that have both values, where the mark was 5 of 6. No single step's measured barrier was found.", "A search with twice the effort and another seed led DFT to a highest saddle or a product over 0.1 eV lower in 8 of 28 repeated cases (by up to 1.19 eV), and to another sort of outcome in 3. On bare oxides alone, it found a lower one in 4 of 7. A finer k-mesh changed 14 cases' energies by 0.003 eV on average (0.4% of their mean size), and by at most 0.01.", "Molecules and crystals passed our check of the changes between like cases, against measured or tabulated enthalpies, which include the vibrations that these energies lack. r²SCAN+rVV10's mean errors, with their shares of the enthalpies' mean size, were 0.17 eV (5%) for 19 sublimations of halides, 0.10 eV (9%) for 13 gaseous dimers and adducts, 0.31 eV (33%) for 9 gas reactions that each exchange two to four F for Cl (half of it from InF₃ alone) and 0.33 eV (35%) for 4 reactions that form gaseous acetylacetonates. In the first two groups its values mostly lie above the enthalpies. On r²SCAN+rVV10's structures the four shares were 4, 8, 50 and 52% in HSE06-D3(BJ); 11, 10, 39 and 46% in rev-vdW-DF2; 43, 42, 41 and 53% in RPBE; 4, 5, 35 and 24% in ωB97M-V.", "Energies are electronic ones, extrapolated to no smearing, with no zero-point, thermal or entropy terms and no spin–orbit coupling. They hold for this slab and coverage, and the slab's size wasn't varied for this case."], "reacting_bonds": {"site_and_mechanism": "Al goes to a bridging F that isn't bonded to that La atom", "bonds_to_form": ["C117–La27", "Al115–F96"], "bonds_to_break": ["Al115–C117"]}, "outcome": "One saddle was found on the path. The step's largest rise is from the adsorbed complex to the products apart.", "values": [{"quantity": "barrier", "definition": "The energy of the saddle less that of the adsorbed complex. The path itself starts 0.18 eV above the latter, and no barrier between those two was calculated.", "eV": {"r²SCAN+rVV10": 2.08, "HSE06-D3(BJ)": 2.12, "rev-vdW-DF2": 2.03, "RPBE": 2.17, "ωB97M-V": 2.09}, "agreement": "The slab's 4 methods with dispersion span 0.09 eV, or 4% of r²SCAN+rVV10's value.", "zero_point_term_to_add_eV": {"r²SCAN+rVV10": -0.01}}, {"quantity": "saddle's energy from the gas", "definition": "The energy of the saddle less that of the reactants apart. It's negative where the saddle lies below the gas's level.", "eV": {"r²SCAN+rVV10": 0.2, "HSE06-D3(BJ)": 0.18, "rev-vdW-DF2": 0.47, "RPBE": 1.63, "ωB97M-V": 0.22}, "agreement": "The slab's 4 methods with dispersion agree on the sign, and span 0.29 eV, or 145% of r²SCAN+rVV10's value. RPBE, without dispersion, has the same sign as r²SCAN+rVV10.", "zero_point_term_to_add_eV": {"r²SCAN+rVV10": 0.04}}, {"quantity": "reverse barrier", "definition": "The energy of the saddle less that of the path's end.", "eV": {"r²SCAN+rVV10": 1.19, "HSE06-D3(BJ)": 1.3, "rev-vdW-DF2": 1.2, "RPBE": 1.34, "ωB97M-V": 1.23}, "agreement": "The slab's 4 methods with dispersion span 0.11 eV, or 9% of r²SCAN+rVV10's value.", "zero_point_term_to_add_eV": {"r²SCAN+rVV10": -0.02}}, {"quantity": "largest rise", "definition": "Each method's own largest rise from one state to a later one, between the reactants and the products, among the states that it calculated. In r²SCAN+rVV10 it's from the adsorbed complex to the products apart.", "eV": {"r²SCAN+rVV10": 2.9, "HSE06-D3(BJ)": 2.94, "rev-vdW-DF2": 2.57, "RPBE": 2.17, "ωB97M-V": 2.87}, "agreement": "The slab's 4 methods with dispersion span 0.37 eV, or 13% of r²SCAN+rVV10's value.", "zero_point_term_to_add_eV": {"r²SCAN+rVV10": -0.07}}, {"quantity": "adsorption energy", "definition": "The energy of the adsorbed complex less that of the reactants apart. It's negative where the gas binds. That state is a chemically bound adduct, with Al115–F94 formed. Only places near the reacting sites were searched.", "eV": {"r²SCAN+rVV10": -1.88, "HSE06-D3(BJ)": -1.94, "rev-vdW-DF2": -1.57, "RPBE": -0.54, "ωB97M-V": -1.87}, "agreement": "The slab's 4 methods with dispersion agree on the sign, and span 0.37 eV, or 20% of r²SCAN+rVV10's value. RPBE, without dispersion, has the same sign as r²SCAN+rVV10.", "zero_point_term_to_add_eV": {"r²SCAN+rVV10": 0.05}}, {"quantity": "reaction energy", "definition": "The energy of the products apart less that of the reactants apart. It's negative where the step releases energy. The surface after was relaxed from this path's end, and may not be in its lowest form.", "eV": {"r²SCAN+rVV10": 1.02, "HSE06-D3(BJ)": 1.0, "rev-vdW-DF2": 1.0, "RPBE": 1.16, "ωB97M-V": 1.0}, "agreement": "The slab's 4 methods with dispersion agree on the sign, and span 0.02 eV, or 2% of r²SCAN+rVV10's value. RPBE, without dispersion, has the same sign as r²SCAN+rVV10.", "zero_point_term_to_add_eV": {"r²SCAN+rVV10": -0.02}}, {"quantity": "reaction energy before anything leaves", "definition": "The energy of the path's end less that of the reactants apart.", "eV": {"r²SCAN+rVV10": -1.0, "HSE06-D3(BJ)": -1.11, "rev-vdW-DF2": -0.73, "RPBE": 0.29, "ωB97M-V": -1.0}, "agreement": "The slab's 4 methods with dispersion agree on the sign, and span 0.38 eV, or 38% of r²SCAN+rVV10's value. RPBE, without dispersion, has the opposite sign to r²SCAN+rVV10.", "zero_point_term_to_add_eV": {"r²SCAN+rVV10": 0.06}}, {"quantity": "desorption energy of what leaves", "definition": "The energy of the products apart less that of the path's end. It includes the surface's relaxation afterwards, and no barrier to it was searched for.", "eV": {"r²SCAN+rVV10": 2.01, "HSE06-D3(BJ)": 2.11, "rev-vdW-DF2": 1.73, "RPBE": 0.87, "ωB97M-V": 2.0}, "agreement": "The slab's 4 methods with dispersion agree on the sign, and span 0.38 eV, or 19% of r²SCAN+rVV10's value. RPBE, without dispersion, has the same sign as r²SCAN+rVV10.", "zero_point_term_to_add_eV": {"r²SCAN+rVV10": -0.08}}], "rate_constants": {"about": "log₁₀ of rates in s⁻¹ over one saddle at one site, by harmonic transition-state theory. Each takes its method's energies, and r²SCAN+rVV10's quantum vibrations of the atoms that the zero-point terms cover, with those under 50 cm⁻¹ raised to that. The spread is that of the methods with dispersion. It isn't the whole error, since tunnelling, other paths, anharmonic motion and the other atoms' entropy are left out. None is given where a barrier is too low for the theory, or from a molecule that the method binds by under 3kT. They haven't been checked against measurements, and aren't rates of growth or etching.", "tables": [{"of": "From the gas over the saddle. It's for a free site and an ideal gas at 1 Torr, and holds while adsorbed molecules mostly desorb again. None is given where they would mostly fill the site. The products lie above this saddle, so the whole step can be far slower.", "rates": [{"celsius": 350, "log10_per_second": {"r²SCAN+rVV10": null, "HSE06-D3(BJ)": null, "rev-vdW-DF2": -5.2, "RPBE": -14.6, "ωB97M-V": null}}]}, {"of": "From the adsorbed complex over the saddle. The molecule can desorb instead, so this doesn't rank gases by how readily they react. The products lie above this saddle, so the whole step can be far slower.", "rates": [{"celsius": 150, "log10_per_second": {"r²SCAN+rVV10": -12.3, "HSE06-D3(BJ)": -12.8, "rev-vdW-DF2": -11.8, "RPBE": -13.3, "ωB97M-V": -12.5}, "spread_in_decades": 1.0}, {"celsius": 250, "log10_per_second": {"r²SCAN+rVV10": -7.6, "HSE06-D3(BJ)": -8.0, "rev-vdW-DF2": -7.2, "RPBE": -8.4, "ωB97M-V": -7.7}, "spread_in_decades": 0.8}, {"celsius": 350, "log10_per_second": {"r²SCAN+rVV10": -4.4, "HSE06-D3(BJ)": -4.7, "rev-vdW-DF2": -4.0, "RPBE": -5.1, "ωB97M-V": -4.5}, "spread_in_decades": 0.7}]}, {"of": "Backwards from the path's end over the saddle. The molecule can desorb instead, so this doesn't rank gases by how readily they react.", "rates": [{"celsius": 150, "log10_per_second": {"r²SCAN+rVV10": -1.2, "HSE06-D3(BJ)": -2.5, "rev-vdW-DF2": -1.3, "RPBE": -2.9, "ωB97M-V": -1.6}, "spread_in_decades": 1.3}, {"celsius": 250, "log10_per_second": {"r²SCAN+rVV10": 1.5, "HSE06-D3(BJ)": 0.5, "rev-vdW-DF2": 1.5, "RPBE": 0.1, "ωB97M-V": 1.2}, "spread_in_decades": 1.0}, {"celsius": 350, "log10_per_second": {"r²SCAN+rVV10": 3.3, "HSE06-D3(BJ)": 2.5, "rev-vdW-DF2": 3.3, "RPBE": 2.2, "ωB97M-V": 3.1}, "spread_in_decades": 0.8}]}]}, "notes": ["Once the gas had left, the ligand moved to another atom, from La27 to La22 and La5.", "The bond Al115–F96 is already made at the path's start, so the reagent is chemically bound there, and any barrier to that bond's forming is unknown."], "states": {"about": "All of these are r²SCAN+rVV10's, unless a key names another method. An atom's number is its place in the cell, and a bonded neighbour is any atom within about 1.3 times the sum of the covalent radii, which at a saddle can be a mere contact. Energies count from the surface before the step, with any arriving gas far away. An imaginary wavenumber is from DFT's curvature along a direction that the optimiser's model gave, so its size is a lower limit. Stiff vibrations are the harmonic ones above 1300 cm⁻¹, of the atoms around the reacting bonds alone. A slab's gap and edges are those of the whole thin slab at its k-points, surface states and underside included, so they aren't the material's own. Where a molecule has no bound empty level, its LUMO is a state of its box. The dipole is the whole cell's, and is positive where its positive end is on top.", "in_order": [{"state": "the surface before the step", "is": "a minimum", "bonded_neighbours_Å": {"La27": "F84 2.38, F74 2.42, F85 2.49, F86 2.50, F82 2.53, F83 2.58, F97 2.86, C111 2.77, C107 2.85", "F96": "La22 2.37, La5 2.42"}, "bader_charges_e": {"La27": 2.28, "F96": -0.79}, "gap_eV": {"r²SCAN+rVV10": 3.96, "HSE06-D3(BJ)": 5.49}, "band_edges_from_the_vacuum_eV": {"r²SCAN+rVV10": {"highest_filled": -6.01, "lowest_empty": -2.05}, "HSE06-D3(BJ)": {"highest_filled": -6.55, "lowest_empty": -1.05}}, "dipole_e_Å": 0.01}, {"state": "the arriving gas", "is": "a molecule of AlC₂H₆Cl", "lengths_Å": {"Al115–C117": 1.94}, "bonded_neighbours_Å": {"Al115": "C121 1.94, C117 1.94, Cl116 2.11", "C117": "H118 1.09, H120 1.09, H119 1.09, Al115 1.94"}, "bader_charges_e": {"Al115": 2.36, "C117": -0.77}, "homo_lumo_gap_eV": {"r²SCAN+rVV10": 5.82, "HSE06-D3(BJ)": 6.49}}, {"state": "the adsorbed complex", "is": "a minimum off the path, the lowest that was found with the gas whole, which may lie at another site", "energy_eV": -1.88, "lengths_Å": {"Al115–C117": 1.96, "Al115–F94": 1.81, "Cl116–La16": 3.05}, "bonded_neighbours_Å": {"La16": "9 F at 2.40 to 2.82, Cl116 3.05", "F94": "Al115 1.81, La19 2.51, La16 2.63", "Al115": "F94 1.81, C121 1.94, C117 1.96, Cl116 2.21", "Cl116": "Al115 2.21, La16 3.05", "C117": "H120 1.10, H118 1.10, H119 1.10, Al115 1.96"}, "bader_charges_e": {"La16": 2.38, "F94": -0.89, "Al115": 2.44, "Cl116": -0.82, "C117": -0.76, "sum over the atoms from the gas": 0.08}, "gap_eV": {"r²SCAN+rVV10": 3.87, "HSE06-D3(BJ)": 5.49}, "dipole_e_Å": -0.29, "other_bonds_since_the_reactants": "La16–Cl116 and F94–Al115 formed"}, {"state": "the path's start", "is": "a minimum", "energy_eV": -1.7, "lengths_Å": {"C117–La27": 4.27, "Al115–F96": 1.82, "Al115–C117": 1.95}, "other_bonds_since_the_reactants": "La5–Cl116 formed"}, {"state": "the saddle", "is": "a saddle", "energy_eV": 0.2, "lengths_Å": {"C117–La27": 2.83, "Al115–F96": 1.78, "Al115–C117": 2.59}, "angles_deg": {"Al115–C117–La27": 118, "C117–Al115–F96": 70}, "imaginary_wavenumber_per_cm": 327, "bonded_neighbours_Å": {"La27": "F84 2.41, F85 2.48, F86 2.49, F82 2.60, F83 2.61, F74 2.63, F97 3.06, C111 2.82, C117 2.83, C107 3.09", "F96": "Al115 1.78, La22 2.43, La5 2.63", "Al115": "F96 1.78, F90 2.07, C121 1.93, Cl116 2.18", "C117": "H120 1.08, H118 1.09, H119 1.09, La27 2.83"}, "bader_charges_e": {"La27": 2.26, "F96": -0.88, "Al115": 2.44, "C117": -0.54}, "gap_eV": {"r²SCAN+rVV10": 2.61, "HSE06-D3(BJ)": 4.25}, "dipole_e_Å": -0.22, "other_bonds_since_the_reactants": "La3–F93, La5–Cl116, La14–F95 and F90–Al115 formed"}, {"state": "the path's end", "is": "a minimum", "energy_eV": -1.0, "lengths_Å": {"C117–La27": 2.75, "Al115–F96": 1.72, "Al115–C117": 3.76}, "bonded_neighbours_Å": {"La27": "F84 2.42, F74 2.46, F86 2.49, F83 2.49, F82 2.52, F85 2.54, H119 2.59, C117 2.75, C111 2.88, C107 2.95", "F96": "Al115 1.72, La22 2.56", "Al115": "F96 1.72, F90 1.72, C121 1.92, Cl116 2.25", "C117": "H120 1.09, H119 1.10, H118 1.10, La27 2.75, La22 2.76"}, "bader_charges_e": {"La27": 2.26, "F96": -0.88, "Al115": 2.51, "C117": -0.52}, "gap_eV": {"r²SCAN+rVV10": 3.65, "HSE06-D3(BJ)": 5.33}, "dipole_e_Å": -0.21, "other_bonds_since_the_reactants": "La3–F93, La5–Cl116, La14–F95, La22–C117, La27–H119 and F90–Al115 formed, and La5–F90, La5–F96 and La22–F95 parted"}, {"state": "the surface after the step", "is": "a minimum", "lengths_Å": {"C117–La27": 3.73}, "stiff_vibrations_per_cm": [1437, 1458, 2910, 2974, 2990], "bonded_neighbours_Å": {"La27": "F84 2.36, F74 2.41, F85 2.48, F83 2.48, F86 2.50, F82 2.53, F97 2.81, C111 2.73, C107 3.06", "C117": "H120 1.10, H118 1.10, H119 1.11, La22 2.69, La5 2.80"}, "bader_charges_e": {"La27": 2.29, "C117": -0.52}, "gap_eV": {"r²SCAN+rVV10": 4.0, "HSE06-D3(BJ)": 5.51}, "band_edges_from_the_vacuum_eV": {"r²SCAN+rVV10": {"highest_filled": -6.03, "lowest_empty": -2.03}, "HSE06-D3(BJ)": {"highest_filled": -6.57, "lowest_empty": -1.06}}, "dipole_e_Å": 0.02, "other_bonds_since_the_reactants": "La5–C117 and La22–C117 formed"}, {"state": "the leaving gas", "is": "a molecule of AlCH₃ClF", "lengths_Å": {"Al115–F96": 1.64}, "stiff_vibrations_per_cm": [1443, 1444, 3032, 3101, 3123], "bonded_neighbours_Å": {"F96": "Al115 1.64", "Al115": "F96 1.64, C121 1.92, Cl116 2.09"}, "bader_charges_e": {"F96": -0.89, "Al115": 2.44}, "homo_lumo_gap_eV": {"r²SCAN+rVV10": 6.89, "HSE06-D3(BJ)": 7.41}}]}, "structures": {"about": "Positions in Å of the reacting groups and the atoms that hold them, with the vacuum along +z. The minima and saddles are r²SCAN+rVV10's. The slab is periodic in its plane, so two bonded atoms may be printed a cell apart.", "the path's start": "La5 2.14 6.07 14.53; La22 6.20 6.08 14.41; La27 4.10 2.27 14.47; F90 2.60 8.11 15.69; F96 4.32 5.56 15.99; Al115 3.92 5.59 17.77; Cl116 1.72 5.70 17.49; C117 4.41 3.83 18.43; H118 5.46 3.58 18.27; H119 4.24 3.76 19.51; H120 3.81 3.02 17.99; C121 4.68 7.24 18.47; H122 5.76 7.32 18.30; H123 4.22 8.12 18.01; H124 4.53 7.33 19.55", "the saddle": "La5 2.10 6.10 14.35; La22 6.24 6.10 14.33; La27 4.06 2.38 14.71; F90 3.11 7.78 16.10; F96 4.30 5.74 15.75; Al115 3.60 6.19 17.33; Cl116 1.44 5.90 17.39; C117 4.04 3.64 17.24; H118 5.01 4.10 17.13; H119 3.89 3.16 18.20; H120 3.15 4.10 16.85; C121 4.71 7.03 18.66; H122 5.74 7.12 18.31; H123 4.36 8.05 18.88; H124 4.73 6.47 19.60", "the path's end": "La5 2.05 6.02 14.39; La22 6.20 5.76 14.58; La27 4.13 2.40 14.50; F90 3.89 9.14 16.81; F96 5.49 6.95 16.73; Al115 4.27 7.70 17.67; Cl116 2.30 6.70 17.26; C117 4.87 4.20 16.43; H118 5.81 4.43 16.96; H119 4.59 3.25 16.90; H120 4.14 4.90 16.85; C121 4.66 7.85 19.55; H122 5.58 8.40 19.72; H123 3.86 8.37 20.09; H124 4.77 6.86 20.01"}, "run_times": ["search for low forms with the learned potential PET-MAD and D3(BJ), 3 runs (111 to 117 atoms): 1,152 to 1,441 s each on 16 vCPUs (AMD EPYC).", "r²SCAN+rVV10 relaxation, with the learned potential PET-MAD choosing the steps, 14 runs (108 to 124 atoms): 36 to 259 s each on 16 vCPUs (AMD EPYC, Intel Xeon).", "r²SCAN+rVV10 single point, with a search for lower electronic states, 17 runs (108 to 124 atoms): 63 to 336 s each on 16 vCPUs (AMD EPYC, Intel Xeon).", "search for a molecule's low forms with the learned potential OrbMol-v2, 2 runs (7 to 10 atoms): 16 to 21 s each on 8 vCPUs (AMD EPYC).", "search for the step's paths with the learned potential PET-MAD and D3(BJ) (124 atoms): 2,897 s on 16 vCPUs (Intel Xeon).", "r²SCAN+rVV10 relaxation of a molecule in the DFT code, with the learned potential PET-MAD choosing the steps, 3 runs (7 to 10 atoms): 19 to 35 s each on 8 vCPUs (AMD EPYC).", "r²SCAN+rVV10 single point of a molecule in the DFT code, with a search for lower electronic states, 5 runs (7 to 10 atoms): 25 to 54 s each on 8 vCPUs (AMD EPYC).", "r²SCAN+rVV10 search for saddles and their ends in the DFT code, with the learned potential PET-MAD choosing the steps (124 atoms): 1,637 s on 16 vCPUs (Intel Xeon).", "rev-vdW-DF2 single point of a molecule in the DFT code, with a search for lower electronic states, 4 runs (7 to 10 atoms): 18 to 39 s each on 8 vCPUs (AMD EPYC, AMD EPYC 9755).", "RPBE single point of a molecule in the DFT code, with a search for lower electronic states, 4 runs (7 to 10 atoms): 11 to 24 s each on 8 vCPUs (AMD EPYC, Intel Xeon).", "HSE06-D3(BJ) single point of a molecule in the DFT code, with a search for lower electronic states, 4 runs (7 to 10 atoms): 32 to 42 s each on 8 vCPUs (AMD EPYC, AMD EPYC 9755).", "ωB97M-V single point of a molecule in the DFT code, with a search for lower electronic states, 2 runs (7 to 10 atoms): 50 to 116 s each on 8 vCPUs (AMD EPYC, Intel Xeon).", "rev-vdW-DF2 single point, with a search for lower electronic states, 4 runs (108 to 117 atoms): 46 to 128 s each on 16 vCPUs (AMD EPYC).", "RPBE single point, with a search for lower electronic states, 4 runs (108 to 117 atoms): 44 to 79 s each on 16 vCPUs (AMD EPYC, Intel Xeon).", "HSE06-D3(BJ) single point, with a search for lower electronic states, 2 runs (108 to 114 atoms): 15 to 18 s each on one H100.", "ωB97M-V single point, with a search for lower electronic states (114 atoms): 45 s on one H100.", "rev-vdW-DF2 single points on 4 structures in the DFT code, with a search for lower electronic states (124 atoms): 392 s on 16 vCPUs (Intel Xeon).", "RPBE single points on 4 structures in the DFT code, with a search for lower electronic states (124 atoms): 221 s on 16 vCPUs (AMD EPYC).", "HSE06-D3(BJ) single points on 4 structures in the DFT code, with a search for lower electronic states (124 atoms): 66 s on one H100.", "ωB97M-V single points on 4 structures in the DFT code, with a search for lower electronic states (124 atoms): 146 s on one H100.", "r²SCAN+rVV10 force constants by finite differences in the DFT code, 5 runs (114 to 124 atoms): 546 to 1,594 s each on 16 vCPUs (AMD EPYC, Intel Xeon).", "r²SCAN+rVV10 force constants by finite differences in the DFT code, 2 runs (7 to 10 atoms): 241 to 279 s each on 8 vCPUs (AMD EPYC, Intel Xeon).", "search for bound states with the learned potential PET-MAD and D3(BJ) (124 atoms): 406 s on 16 vCPUs (AMD EPYC).", "ωB97M-V single point, with a search for lower electronic states, 3 runs (108 to 117 atoms): 36 to 41 s each on one H200.", "HSE06-D3(BJ) single point, with a search for lower electronic states, 2 runs (114 to 117 atoms): 16 to 17 s each on one H200.", "r²SCAN+rVV10 relaxation of a molecule in the DFT code, with the learned potential OrbMol-v2 choosing the steps, 2 runs (7 to 10 atoms): 19 to 20 s each on 16 vCPUs (AMD EPYC).", "a run of the DFT code that needed more memory, 2 runs (7 to 10 atoms): 33 to 47 s each on 8 vCPUs (AMD EPYC).", "ωB97M-V single point of a molecule in the DFT code, with a search for lower electronic states, 2 runs (7 to 10 atoms): 16 to 17 s each on one H200."]}